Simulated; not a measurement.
{"formula": "Cs3W2NCl10", "space_group": "I4/mmm", "property": "magnetic ground state among collinear orders", "method": {"name": "r²SCAN+U+rVV10 (U = 3 eV on W)", "program": "dft", "known_error": "On oxides and halides with a U in our tests, it told rightly whether a magnet has a net moment or is an antiferromagnet in 158 of 184, missed measured ordered moments by 0.3 μB on average, and gave an order to 10 of 11 that really have none. Its competing phases and elements may have used any of our builds. Put on one zero, their energies agreed within 0.13 meV per atom in nine of ten, but about one magnetic run in fifty ended in another state."}, "notes": ["The moments are spins alone, and a site's is that within a sphere whose radius is about 0.4 of its atom's shortest bond. That holds only a third to three quarters of a 4d or 5d ion's spin.", "The values with spin–orbit coupling rest on a further run, with no atom moved and the spins started along c. All the others leave it out.", "The magnetic orders were compared without spin–orbit coupling, which is strong on W, and can change which is lowest."], "caution": "Some of these results are doubtful; see the notes after them.", "structure": {"cell": {"a": 7.297, "c": 18.044}, "sites": [["Cs", "2a", 0, 0, 0], ["Cs", "4d", 0, 0.5, 0.25], ["W", "4e", 0, 0, 0.3981], ["N", "2b", 0, 0, 0.5], ["Cl", "4e", 0, 0, 0.2574], ["Cl", "16m", 0.2296, 0.2296, 0.3891]], "relaxed_in": "r²SCAN+U+rVV10 (U = 3 eV on W)", "starting_structure": "a calculated one, made by putting other elements into a structure from the Materials Project or the Crystallography Open Database and relaxing it with the learned potential PET-OMat"}, "values": {"magnetic_order": "antiferromagnetic", "kind_of_order_is_decided_in_this_method": false, "net_moment_μB_per_formula_unit": 0.0, "site_moments_μB": {"W": [0.52, -0.52], "N": [0.47, -0.47]}, "with_spin_orbit": {"sizes_of_spin_moments_μB": {"W": 0.5, "N": 0.47}}, "without_it_on_the_same_k_points": {"sizes_of_spin_moments_μB": {"W": 0.52, "N": 0.47}}, "list_of_orders": [{"order": "the ground state's order (spins opposed in none of the W–W pairs at 3.68 Å, none at 7.30 Å and all at 7.43 Å)", "energy_meV_per_magnetic_atom": -0.5}, {"order": "spins opposed in none of the W–W pairs at 3.68 Å, half at 7.30 Å and half at 7.43 Å", "energy_meV_per_magnetic_atom": -0.3}, {"order": "spins opposed in none of the W–W pairs at 3.68 Å, all at 7.30 Å and half at 7.43 Å", "energy_meV_per_magnetic_atom": -0.3}, {"order": "parallel spins", "energy_meV_per_magnetic_atom": 0}, {"order": "spins opposed in all of the W–W pairs at 3.68 Å, all at 7.30 Å and half at 7.43 Å", "energy_meV_per_magnetic_atom": 26}]}, "ground_state": {"method": "r²SCAN+U+rVV10", "program": "dft", "energy_above_hull_meV_per_atom": 52}, "notes_on_the_results": {"notes": ["By their coarse meshes of k-points, the list's energies can be several meV off.", "The magnetic order is undecided, since the lowest states are too close to rank with confidence. One of them has a net moment of 2.0 μB per formula unit, and the values are for another. Spins are parallel out to 7.30 Å, and opposed in all of the W–W pairs at 7.43 Å and in none at 8.17 Å. The spins form alternating (100) layers, 3.6 Å apart. The pairs that N bridges at over 140° are W–N–W at 3.68 Å (180°), all parallel.", "This is the lowest state found from ten collinear starts. The list's distances and energies, per W, are from rougher runs with fewer k-points, on the structure relaxed from parallel spins. With the full k-points, and relaxed only where that promised a gain, this state lies 0.5 meV per W below parallel spins. Relaxing this order promised next to no gain, so its structure is the one to which the parallel start relaxed. In the rougher runs, an opposed order at −0.3 meV per W has a gap in r²SCAN+U+rVV10 that is 0.16 eV wider than parallel spins'. The list leaves out further states, from +11.5 up.", "The electrons with a U may settle in several states, and this is the lowest that a search found in this cell.", "The gap in r²SCAN+U+rVV10 may be too narrow, but a U on Mo or W can also open a gap in a crystal that is really a metal."]}}